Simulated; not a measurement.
{"film": "amorphous InGaZnO₄ (cooled at 270 K/ps)", "defect": "one added H", "method": "Plane-wave PAW DFT in VASP 6.6.1, with the potentials In_d, Ga_d_GW, Zn, O and H, at 450 eV, in a periodic amorphous cell of about 72 metal atoms, made self-consistent at the one k-point (¼, ¼, ¼). Each run begins with a rough one in PBEsol, which in a charged cell gives a BRMIX warning, as it starts from neutral atoms. Every run is a single point at a structure that r²SCAN relaxed in our DFT code, in a cell that a learned potential had quenched. A defect's structure is a minimum from a search about one site. It needn't be the lowest there, nor its charge the stable one. The cell has one defect for about 100 O, and a uniform background cancels any charge. Its O are matched to the perfect film's by the least movement, which also names any vacant site, and a distance from the defect is from the nearest of that site and its H. r²SCAN and LAK are meta-GGAs, and HSE06 is a screened hybrid. A shift is a core electron's binding energy, as XPS sees it, less its element's mean in the perfect cell. An initial-state shift has no hole, and is that of the depth of r²SCAN's 1s level, for the metals too. A shift with the hole comes from the cost in total energy of taking an electron from one atom's O 1s, In 3d, Ga 2p or Zn 2p shell and out of the cell, while the valence electrons relax, without spin, and the atoms and the other core electrons are held. That cost less the 1s level's depth is set against its mean over eight O, or two atoms of that metal, drawn at random from the perfect cell, and the difference is added to the initial-state shift. A defect's cell is aligned with the perfect one on the levels of the half of the atoms that lie furthest from the defect. The atoms described are any hydroxyl's O, the nearest metal to any H on metal and, where electrons are trapped, the nearby metal or pair of metals whose spheres gain most s electrons in r²SCAN. Beside an H, those must also match the metals that hold the electrons in our DFT code. If that leaves no O or no metal, the most changed one is added, which is that within 4 Å whose 1s level the defect moves most, up or down. In, Ga and Zn count as bonded to O within 2.65, 2.35 and 2.5 Å, and to H within 2.45, 2.2 and 2.25, and H to O within 1.3.", "film's_making": "The film is modelled by 8 cubic, periodic and stoichiometric cells of 168 atoms, with no surface and no hydrogen of their own. A learned potential cooled each from a melt, at 270 K/ps from 1,900 to 700 K, at no pressure. r²SCAN relaxed the cells to zero pressure, though a cube keeps a shear stress of about 1 GPa, and aged them: it put a vacancy (neutral, and +2) or a proton at each O, or a hydride beside each metal atom, relaxed, undid that and relaxed again, and kept any form that was over 0.04 eV lower with no O–O or metal–metal bond. A wider search can still find lower ones. A sputtered or ALD film isn't made so, and its structure may differ.", "known_errors": "An initial-state shift can have the wrong sign beside a defect: in our first 450 or so defects, r²SCAN's hole added 0.4 to 1.0 eV at a hydroxyl, and took 0.3 to 1.0 eV from a metal with trapped electrons, 0.2 ± 0.1 from a hydride's metal and 0.1 ± 0.2 from an O beside a vacancy. Beside a charged defect that was alone, with no free carriers, the shifts would be roughly 0.2 eV higher for each positive charge and lower for each negative one, which can be 100% of them, and that isn't added. The few drawn atoms leave the zero of the shifts with a hole unsure by about 0.04 eV, or 8% of a shift of 0.5 eV. In five defects' cells, a cutoff of 600 eV or four k-points moved r²SCAN's shifts by at most 0.01 eV, or 2% of their mean size. Between gases, such shifts were within about 5% of those of PySCF with all electrons, though each metal had only two or three gases. No larger cell was tried, and no second code has repeated a film.", "lab_check": "Against hydroxyls' measured O 1s shifts in eight crystalline hydroxides and oxyhydroxides, r²SCAN's were 14% (0.16 eV) off on average, mostly too small, which passes our bar of 25%. LAK's and HSE06's were 12% off. In amorphous InGaZnO₄, ZnGa₂O₄ and ZnAl₂O₄, seven separations of O 1s from a metal's line, less the same in that metal's own oxide, were 92% (0.23 eV) off in r²SCAN, which misses that bar, though the sources themselves scatter by 0.1 to 0.3 eV. The shifts of metal–metal bonds in GaSe and InSe had the right sign and were 33% too small, but are too few for a test. No shift at a vacancy or a hydride was checked.", "series": "XPS shifts: added H atoms in amorphous InGaZnO₄ (cooled at 270 K/ps)", "cell": {"name": "cell 4, site 121", "atoms_with_no_defect": "In24 Ga24 Zn24 O96", "side_Å": 12.87, "film's_density_g/cm³": 5.75}, "charge": "+1", "hydrogen_is": "a hydroxyl", "atoms_within_4_Å_of_the_defect_or_described_below,_by_their_numbers_in_this_cell,_xyz_in_Å": "H 168: 0.00 0.00 0.00; O 165: -0.77 0.48 0.36; O 121: 0.67 -1.70 -0.47; O 153: 1.49 2.01 -0.52; In 23: -1.53 -0.85 1.88; In 17: -0.51 2.63 0.19; O 151: 2.49 -0.16 1.14; In 0: -2.39 0.12 -1.42; Ga 42: 1.65 -1.99 1.10; Zn 62: 2.75 0.30 -0.79; O 149: -2.28 -1.76 -0.01; Ga 39: -0.85 -2.84 -0.46; O 108: 0.09 -2.13 2.17; O 115: -0.90 -0.28 -2.90; Zn 71: 2.20 1.78 1.42; In 2: 0.86 -1.54 -2.65; O 139: -1.62 2.30 -1.56; O 125: 2.37 -0.14 -2.59; O 97: -1.28 0.78 3.32; O 85: 0.70 3.01 1.99; O 163: -3.56 1.17 0.11; O 119: -0.72 -3.07 -2.30", "about_this_form": ["The film doesn't go back once this defect is undone, so its changes include a lasting rearrangement."], "atoms": [{"line": "O 1s of atom 165", "is": "a hydroxyl's O", "neighbours_(and_how_many_O_each_metal_has)": "In at 2.15 Å (5 O), In at 2.18 Å (6 O), In at 2.43 Å (7 O); H at 0.978 Å", "from_the_defect_Å": 0.98, "in_the_perfect_film": "Zn at 2.06 Å (5 O), In at 2.10 Å (5 O), In at 2.14 Å (6 O), In at 2.30 Å (7 O)", "moved_from_there_Å": 0.16, "initial-state_shift_in_r²SCAN_eV": 0.75, "of_which_the_change_from_the_perfect_film_eV": 1.03, "shift_with_the_hole_eV": {"r²SCAN": 1.39, "LAK": 1.55, "HSE06": 1.42}}, {"line": "Zn 2p of atom 62", "is": "the most changed metal within 4 Å", "neighbours": "O at 1.89, 2.01, 2.01 and 2.14 Å; nearest metal Zn at 2.72 Å", "from_the_defect_Å": 2.88, "in_the_perfect_film": "O at 1.94, 1.99, 2.06, 2.09 and 2.37 Å; nearest metal Zn at 2.83 Å", "moved_from_there_Å": 1.64, "initial-state_shift_in_r²SCAN_eV": 0.4, "of_which_the_change_from_the_perfect_film_eV": 0.5, "shift_with_the_hole_eV": {"r²SCAN": 0.32, "LAK": 0.34, "HSE06": 0.34}}], "other_atoms_within_4_Å": {"columns": "the atom (and its neighbours), its distance from the defect in Å, its initial-state shift in r²SCAN, and the change in that from the perfect film, in eV", "rows": ["O 121 (InGa2, was InGa2Zn) 1.89 0.28 -0.13", "O 153 (In2Zn2) 2.56 -0.23 -0.02", "In 23 (5 O) 2.57 0.42 0.20", "In 17 (6 O) 2.68 0.13 0.21", "O 151 (InGaZn2) 2.74 0.59 0.60", "In 0 (7 O) 2.78 0.00 0.14", "Ga 42 (5 O) 2.81 0.15 0.10", "O 149 (In3Ga) 2.89 0.31 0.10", "Ga 39 (4 O) 3.00 -0.07 -0.03", "O 108 (In2Ga) 3.04 0.00 0.10", "O 115 (In2Ga) 3.05 -0.38 0.07", "Zn 71 (4 O) 3.17 0.52 0.23", "In 2 (6 O) 3.19 -0.27 -0.09", "O 139 (In3Zn) 3.21 0.04 0.14", "O 125 (InGaZn) 3.51 -0.39 0.28", "O 97 (In2Zn2) 3.64 0.22 -0.01", "O 85 (In3Zn) 3.67 0.44 0.23", "O 163 (In2Zn2) 3.75 -0.43 0.07", "O 119 (In3Ga) 3.91 0.24 -0.06"]}, "initial-state_shifts_in_r²SCAN_of_the_cell's_95_O_other_than_a_hydroxyl's": {"mean_change_from_the_perfect_film_of_the_12_within_4_Å_eV": 0.11, "greatest_eV": {"here": 0.74, "at_the_same_sites_in_the_perfect_film": 0.72}, "number_over_+0.8_eV": {"here": 0, "at_the_same_sites_in_the_perfect_film": 0}}, "rough_addition_to_the_shifts_beside_the_defect_if_it_were_alone,_with_no_background_or_free_carriers,_as_a_point_charge_in_the_film's_calculated_static_permittivity_eV": 0.21, "mean_seconds_for_one_hole_on_16_vCPUs,_with_the_last_two_starting_from_r²SCAN's_orbitals": {"the start in PBEsol": 288, "r²SCAN": 466, "LAK": 503, "HSE06": 2767}, "run_times": ["r²SCAN ground state, with core levels and field gradients, in VASP, 2 runs (168 to 169 atoms): 595 to 773 s each on 16 vCPUs (Intel Xeon).", "single points with a core hole in r²SCAN, then LAK, then HSE06, in VASP, 2 runs (169 atoms): 3,877 to 4,173 s each on 16 vCPUs (AMD EPYC, Intel Xeon).", "LAK ground state, with core levels and field gradients, in VASP (169 atoms): 1,047 s on 16 vCPUs (AMD EPYC).", "HSE06 ground state, with core levels and field gradients, in VASP (169 atoms): 3,470 s on 16 vCPUs (AMD EPYC)."]}